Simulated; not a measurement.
{"film": "amorphous In–Ga–Zn oxide (In:Ga:Zn = 1:4:1)", "defect": "an oxygen vacancy", "method": "Plane-wave PAW DFT in VASP 6.6.1, with the potentials In_d, Ga_d_GW, Zn, O and H, at 450 eV, in a periodic amorphous cell of about 72 metal atoms, made self-consistent at the one k-point (¼, ¼, ¼). Each run begins with a rough one in PBEsol, which in a charged cell gives a BRMIX warning, as it starts from neutral atoms. Every run is a single point at a structure that r²SCAN relaxed in our DFT code, in a cell that a learned potential had quenched. A defect's structure is a minimum from a search about one site. It needn't be the lowest there, nor its charge the stable one. The cell has one defect for about 100 O, and a uniform background cancels any charge. Its O are matched to the perfect film's by the least movement, which also names any vacant site, and a distance from the defect is from the nearest of that site and its H. The O K edge is the absorption of X-rays by one O's 1s electron, in the dipole approximation, as the mean of three polarisations. The cell is made self-consistent, without spin, with a whole 1s electron or half of one taken from that O and from the cell, in the meta-GGA r²SCAN or LAK. With that density held, the empty levels are found at four special k-points. A line's energy is its level, plus the cost in total energy of the whole hole in the same functional, plus one constant for each method, which puts crystalline ZnO's highest peak at 537.6 eV, the median of seven published spectra, which span 1.1 eV. Lines are Gaussians, 1 eV wide at half height, and there are no vibrations or excitations of a second electron. Everything is for 528 to 548 eV. The edge is where the cross-section first reaches 0.25 Mb, the mean energy is weighted by it, and a peak is a maximum that stands out by 3% of the highest. An initial-state shift is the depth of r²SCAN's 1s level with no hole, less the mean in the perfect cell. For that, the levels of the half of the atoms that lie furthest from the defect are aligned with the perfect cell's. The O is the hydroxyl's, or at a vacancy the one within 4 Å whose level the vacancy changes most, up or down. It's compared with the O at the same site of the perfect film. A film's spectrum would be the mean over all its O. The initial-state shifts aren't corrected for the charged defect's periodic images or background. In, Ga and Zn count as bonded to O within 2.65, 2.35 and 2.5 Å, and to H within 2.45, 2.2 and 2.25, and H to O within 1.3.", "film's_making": "The film is modelled by 8 cubic, periodic and stoichiometric cells of 174 atoms, with no surface and no hydrogen of their own. A learned potential cooled each from a melt, at 10 K/ps from 1,900 to 700 K, at no pressure. r²SCAN relaxed the cells to zero pressure, though a cube keeps a shear stress of about 1 GPa, and aged them: it put a vacancy (neutral, and +2) or a proton at each O, or a hydride beside each metal atom, relaxed, undid that and relaxed again, and kept any form that was over 0.04 eV lower with no O–O or metal–metal bond. A wider search can still find lower ones. A sputtered or ALD film isn't made so, and its structure may differ.", "known_errors": "At three sites in r²SCAN with a whole hole, a 3×3×3 mesh in place of the four k-points changed the cross-section by 1% on average, and moved the edge and peaks by at most 0.1 eV, though a faint peak can come or go. No larger cell was tried, and no second code has repeated a spectrum.", "lab_check": "Six measured peaks of crystalline β-Ga₂O₃, In₂O₃ and Mg(OH)₂ were compared with our nearest ones. On the scale that we had fixed beforehand, from the highest peaks of ZnO and MgO, r²SCAN's with a whole hole were 1.0 eV off on average, or 30% of the peaks' spacing, which misses our bar of 15%. That matched different peaks of MgO, so after seeing the spectra we set the scale here on ZnO alone. On it the miss is 0.5 eV (15%) with a whole hole in either functional, which is no fresh test. Half a hole does as well on the oxides, but gives no separate first peak in the hydroxide. The heights weren't checked, and we found no measured spectrum of a film like these or of a defect.", "series": "O K edges: oxygen vacancies in amorphous In–Ga–Zn oxide (In:Ga:Zn = 1:4:1)", "cell": {"name": "cell 1, site 108", "atoms_with_no_defect": "In12 Ga48 Zn12 O102", "side_Å": 12.91, "film's_density_g/cm³": 5.53}, "charge": "+2", "metals_about_the_vacant_site_in_the_perfect_film": "InGa2", "atoms_within_4_Å_of_the_defect_or_described_below,_by_their_numbers_in_this_cell,_xyz_in_Å": "the vacant site: 0.00 0.00 0.00; Ga 34: 1.04 -1.37 0.10; O 171: 1.13 0.00 1.33; O 74: 0.25 -1.32 -1.52; Ga 30: 0.01 1.51 1.53; O 114: 0.58 1.87 -1.50; O 143: -1.42 2.05 0.50; O 102: -2.25 -0.93 1.14; In 7: -0.27 0.38 -2.78; Zn 65: -2.89 0.74 0.22; O 106: 2.79 -1.36 -0.48; O 107: 0.69 -2.84 1.18; O 128: 1.60 2.45 1.45; Ga 24: 2.92 0.86 1.41; O 100: -0.95 1.12 3.11; O 147: -1.92 1.74 -2.40; Ga 29: -0.98 -2.54 -2.28; Ga 36: -0.86 3.05 -1.64; Ga 27: -2.37 -2.71 0.70; Ga 39: -2.28 -0.19 2.91; O 83: 3.46 1.43 -0.25; O 149: -1.43 -3.46 -0.68; In 1: 2.22 3.00 -0.79; O 141: -1.56 -1.12 -3.30", "O": "atom 141", "is": "the most changed O within 4 Å", "neighbours_(and_how_many_O_each_metal_has)": "Ga at 1.85 Å (4 O), Zn at 1.89 Å (4 O), In at 2.05 Å (5 O)", "from_the_defect_Å": 3.82, "in_the_perfect_film": "Ga at 1.88 Å (4 O), Zn at 2.03 Å (4 O), Zn at 2.03 Å (4 O), In at 2.14 Å (6 O)", "moved_from_there_Å": 0.99, "initial-state_shift_in_r²SCAN_eV": -0.64, "of_which_the_change_from_the_perfect_film_eV": -0.99, "absorption_in_the_perfect_film": {"cross-section_in_Mb_at_every_0.5_eV_from_528_eV": {"r²SCAN, whole hole": "0.00 0.00 0.00 0.00 0.00 0.00 0.00 0.02 0.07 0.22 0.56 1.01 1.24 1.16 0.92 0.74 0.72 0.83 0.84 0.80 0.75 0.67 0.62 0.61 0.57 0.51 0.48 0.46 0.43 0.42 0.42 0.42 0.43 0.41 0.39 0.37 0.37 0.40 0.45 0.49 0.49", "r²SCAN, half a hole": "0.00 0.00 0.00 0.00 0.00 0.00 0.01 0.05 0.12 0.27 0.53 0.85 1.04 1.06 1.00 0.86 0.84 0.93 0.97 0.99 0.98 0.86 0.78 0.77 0.77 0.69 0.59 0.55 0.54 0.52 0.50 0.51 0.53 0.50 0.45 0.42 0.43 0.48 0.53 0.57 0.54", "LAK, whole hole": "0.00 0.00 0.00 0.00 0.00 0.00 0.01 0.02 0.09 0.27 0.65 1.09 1.25 1.07 0.81 0.69 0.74 0.84 0.80 0.74 0.68 0.61 0.59 0.58 0.52 0.47 0.43 0.42 0.41 0.42 0.43 0.43 0.43 0.41 0.38 0.36 0.36 0.40 0.46 0.49 0.47"}, "peaks_in_eV_(and_Mb)": {"r²SCAN, whole hole": "534.1 (1.25), 536.8 (0.85)", "r²SCAN, half a hole": "534.3 (1.07), 537.7 (1.00), 543.9 (0.53)", "LAK, whole hole": "533.9 (1.25), 536.6 (0.84)"}, "edge_eV": {"r²SCAN, whole hole": 532.57, "r²SCAN, half a hole": 532.46, "LAK, whole hole": 532.47}, "mean_energy_eV": {"r²SCAN, whole hole": 538.9, "r²SCAN, half a hole": 539.19, "LAK, whole hole": 538.85}}, "absorption_with_the_defect": {"cross-section_in_Mb_at_every_0.5_eV_from_528_eV": {"r²SCAN, whole hole": "0.00 0.00 0.00 0.00 0.00 0.03 0.09 0.20 0.38 0.63 0.85 0.81 0.70 0.72 0.69 0.63 0.62 0.64 0.58 0.58 0.61 0.58 0.56 0.59 0.66 0.68 0.62 0.59 0.65 0.69 0.65 0.56 0.47 0.40 0.35 0.33 0.33 0.36 0.39 0.40 0.38", "r²SCAN, half a hole": "0.00 0.00 0.00 0.00 0.01 0.04 0.11 0.22 0.37 0.57 0.73 0.74 0.76 0.82 0.80 0.72 0.72 0.69 0.66 0.70 0.67 0.61 0.62 0.68 0.74 0.75 0.69 0.71 0.80 0.85 0.83 0.72 0.60 0.50 0.43 0.40 0.40 0.44 0.48 0.47 0.43", "LAK, whole hole": "0.00 0.00 0.00 0.00 0.01 0.04 0.11 0.23 0.41 0.68 0.87 0.76 0.69 0.72 0.67 0.61 0.60 0.62 0.57 0.55 0.57 0.54 0.52 0.55 0.63 0.65 0.60 0.59 0.64 0.64 0.59 0.53 0.45 0.39 0.35 0.33 0.34 0.37 0.39 0.39 0.38"}, "peaks_in_eV_(and_Mb)": {"r²SCAN, whole hole": "533.1 (0.87), 534.5 (0.73), 538.0 (0.61), 540.4 (0.68), 542.4 (0.69)", "r²SCAN, half a hole": "534.6 (0.82), 537.6 (0.70), 540.3 (0.76), 542.6 (0.85), 547.1 (0.48)", "LAK, whole hole": "533.0 (0.87), 534.5 (0.72), 540.4 (0.66), 542.2 (0.65)"}, "edge_eV": {"r²SCAN, whole hole": 531.65, "r²SCAN, half a hole": 531.59, "LAK, whole hole": 531.57}, "mean_energy_eV": {"r²SCAN, whole hole": 538.97, "r²SCAN, half a hole": 539.28, "LAK, whole hole": 538.91}}, "change_from_the_perfect_film_eV": {"edge": {"r²SCAN, whole hole": -0.92, "r²SCAN, half a hole": -0.86, "LAK, whole hole": -0.9}, "mean energy": {"r²SCAN, whole hole": 0.08, "r²SCAN, half a hole": 0.09, "LAK, whole hole": 0.05}}, "run_times": ["r²SCAN ground state, with core levels and field gradients, in VASP, 2 runs (173 to 174 atoms): 453 to 562 s each on 16 vCPUs (AMD EPYC, Intel Xeon).", "r²SCAN single point with a core hole, and its absorption at that density, in VASP, 2 runs (173 to 174 atoms): 2,663 to 3,895 s each on 16 vCPUs (AMD EPYC, Intel Xeon).", "r²SCAN single point with half a core hole, and its absorption at that density, in VASP, 2 runs (173 to 174 atoms): 2,819 to 6,045 s each on 16 vCPUs (AMD EPYC).", "LAK single point with a core hole, and its absorption at that density, in VASP, 2 runs (173 to 174 atoms): 1,790 to 3,747 s each on 16 vCPUs (Intel Xeon).", "LAK ground state, with core levels and field gradients, in VASP, 2 runs (173 to 174 atoms): 513 to 762 s each on 16 vCPUs (AMD EPYC, Intel Xeon)."]}